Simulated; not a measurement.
{"material": "amorphous SiO₂/largely crystalline HfO₂ with an oxide layer of Ca, at 3.6×10¹⁴ cations/cm²", "family": "thinner and thicker dipole layers between amorphous silica and largely crystalline hafnia", "design": {"dopant": "Ca", "codopant": null, "share": 50, "cations": 4}, "added_cations_1e14_per_cm2": {"Ca": 3.63}, "method": "Learned potentials made this structure. NEP89 quenched the two films, and PET-MAD relaxed them, and then, with every mass set to 25 u, melted the middle of the stack at 5000 K, held it at 3200 K for 4.5 ps, cooled it to 1400 K in 9 ps and then to 100 K, and relaxed it. r²SCAN at 500 eV (PAW, Γ point, dipole correction) then relaxed it for up to 12 steps, towards 0.12 eV/Å. Atoms tagged 0 stayed where the potentials put them, and those tagged 2 moved as one body. The undoped stacks' and crystalline oxides' values were calculated beforehand in the DFT code, with the same PAW files. A threshold shift is the vacuum step of a blank, which is the same stack with a layer of HfO₂, less this stack's. The blank's layer has as many cations as this one. What HSE06 adds to the blank is taken from a blank with eight. No cell was tested for whether bonds still join the silica to the hafnia.", "check_against_measurements": "At this dose the method failed its check. With La, Al and Y, mean shifts from the blank were 0.165 V off, where predicting no shift gives 0.166, though the three came out in the measured order. From the stack with no layer, which wasn't the check's zero, they were 0.05 V off. The measured values were interpolated or scaled from other doses, and the other elements and quantities are unchecked at this one. No measured shift was compared for Ca.", "limits": "There is no silicon channel, gate metal or fixed charge, and the layer was put at the interface by hand. The potentials have no explicit long-range electrostatics. PET-MAD's energies favour large dipoles more than r²SCAN's do, so it probably exaggerates differences between layers. The slab's free faces can set its gap. The melt's height is fixed by an assumed volume for each oxide, which the added thickness mostly repeats.", "note": "This is one small glass. Its step scatters from glass to glass by 0.6 to 1.2 V, depending on the layer, so only the mean of many is a prediction. A state's shares are as the DFT code divides it among the atoms, and another division would give other shares.", "zero_of_the_shifts": "The blank only adds HfO₂ to HfO₂, which should shift nothing, yet its vacuum step lies 0.21 ± 0.05 V from that of the stack with no layer, for an unknown cause. So the zero of these shifts is unsure by about that much, and those from the blank were mostly more negative than the measured ones.", "threshold_shift_of_all_cells_V": {"mean": -0.455, "standard_error": 0.08, "cells": 128, "mean_from_the_stack_with_no_layer": -0.241}, "r2SCAN": {"vacuum_step_hafnia_less_silica_eV": -1.683, "slab_gap_eV": 3.844, "highest_filled_state_shares": {"O": 0.94, "Si": 0.04, "Hf": 0.0, "Ca": 0.01}, "lowest_empty_state_shares": {"O": 0.39, "Si": 0.0, "Hf": 0.61, "Ca": 0.0}, "threshold_shift_V": -0.023, "largest_force_left_eV_per_angstrom": 0.407, "dopants": {"Ca": {"effective_coordination_number": 4.96, "oxygen_bond_angstrom": 2.377, "share_of_its_oxygens_on_Si": 0.5, "share_of_its_oxygens_on_Hf": 0.72}}, "Si_O_Si_bridges": 43, "oxygens_on_one_Si": 10, "O_O_bonds": 0}, "structure_from_the_learned_potentials": {"cell_angstrom": [10.5, 10.5, 28.0], "elements": "O O O O O Si Si O Si Si Si Si O O O O O O Si O O O Si O Si Si O Si Si O O O O O O Si O O O O Si O O O O Si Si Si O O O Si Si Si O O O O O O O Si O O O Si O O Si Si O O Hf Hf O Hf Hf O Hf O O O O O Hf O O O O Hf O O Hf Hf Hf Hf Hf O Hf O O Hf Hf O O O O O O O O Hf O O Hf O Hf O O O O O Hf O O Hf O O O O O Hf O O O O Hf O Hf O O O Hf O Ca O Ca O Ca O O Ca", "tags": "11100010101011010011110001001100010111001110101101010011110111000111000021212112221112111112212111112221211122222222222121111112212221112112122211111111", "positions_angstrom": [[7.291, 0.582, 10.069], [1.144, 8.27, 9.889], [9.788, 7.013, 15.096], [3.056, 2.138, 5.513], [9.836, 2.84, 7.806], [6.588, 8.017, 8.762], [10.336, 8.311, 10.847], [6.633, 6.939, 7.558], [2.702, 8.23, 9.496], [5.746, 5.693, 7.07], [9.214, 3.328, 11.987], [9.728, 3.36, 6.251], [9.43, 9.605, 10.565], [5.265, 7.393, 12.687], [7.892, 8.933, 8.608], [3.472, 5.612, 12.192], [4.562, 0.267, 6.68], [6.863, 2.815, 7.746], [6.634, 6.871, 11.784], [4.303, 0.35, 14.222], [10.458, 2.218, 12.271], [6.78, 5.336, 12.081], [1.737, 2.535, 6.346], [1.404, 1.349, 7.423], [3.181, 6.99, 6.926], [10.456, 5.488, 10.272], [0.522, 5.616, 8.755], [4.098, 9.515, 7.547], [7.397, 10.428, 15.338], [1.862, 4.275, 13.735], [2.936, 9.624, 8.698], [5.341, 8.984, 8.436], [10.031, 4.957, 6.376], [6.584, 9.036, 15.036], [1.696, 6.51, 6.525], [1.264, 1.722, 11.4], [3.593, 8.037, 10.804], [4.749, 3.01, 14.272], [3.284, 7.019, 8.56], [5.412, 4.876, 8.432], [1.602, 9.388, 12.938], [0.713, 1.598, 9.884], [9.547, 4.205, 10.648], [1.871, 3.975, 7.115], [7.865, 2.539, 11.636], [6.883, 3.196, 6.151], [2.239, 4.513, 12.183], [5.326, 1.53, 13.838], [3.531, 8.483, 6.424], [2.342, 2.974, 11.532], [0.426, 2.668, 5.391], [3.742, 7.232, 12.179], [5.512, 3.273, 8.546], [0.095, 1.511, 8.378], [9.655, 6.862, 10.606], [3.528, 5.66, 15.985], [1.192, 5.375, 11.303], [9.09, 3.965, 13.446], [6.562, 4.777, 6.021], [5.695, 1.358, 12.248], [7.82, 7.813, 12.386], [8.48, 10.19, 9.396], [9.449, 0.382, 8.28], [4.343, 6.039, 6.346], [8.344, 2.953, 5.543], [6.622, 1.773, 10.978], [5.668, 2.697, 10.041], [6.435, 7.334, 10.217], [0.892, 5.282, 7.216], [4.426, 1.811, 6.304], [4.299, 2.592, 7.727], [5.72, 2.302, 5.456], [7.459, 1.914, 22.179], [0.415, 0.471, 18.356], [2.206, 0.771, 22.599], [0.713, 7.933, 18.566], [3.959, 1.921, 22.179], [5.571, 4.603, 18.958], [3.885, 8.83, 18.226], [2.204, 6.024, 22.607], [0.456, 3.174, 20.6], [9.206, 8.464, 22.548], [1.007, 3.987, 16.389], [0.025, 6.411, 17.567], [4.159, 2.096, 18.581], [5.711, 0.771, 22.602], [3.907, 3.446, 17.204], [2.133, 1.89, 15.342], [8.791, 10.04, 14.601], [7.484, 9.133, 18.373], [5.648, 9.614, 18.985], [0.454, 5.7, 20.792], [3.954, 7.174, 22.176], [8.301, 8.063, 14.241], [9.207, 9.832, 21.07], [3.015, 3.731, 15.389], [8.749, 6.013, 16.579], [1.744, 1.95, 18.457], [7.736, 3.097, 18.333], [9.552, 1.998, 18.062], [9.204, 6.022, 22.609], [0.456, 1.917, 22.18], [5.708, 9.836, 21.074], [5.028, 7.222, 17.771], [5.706, 6.027, 22.606], [0.318, 8.545, 12.389], [0.624, 9.374, 17.114], [2.256, 4.63, 18.99], [7.459, 0.449, 20.781], [5.706, 3.213, 22.554], [9.207, 3.209, 22.562], [2.206, 9.838, 21.07], [2.203, 8.466, 22.542], [0.456, 8.426, 20.589], [7.457, 7.172, 22.179], [0.456, 0.453, 20.784], [9.206, 4.582, 21.087], [7.466, 3.172, 20.6], [5.703, 8.467, 22.548], [3.39, 8.684, 16.218], [3.957, 8.426, 20.59], [9.229, 4.436, 18.959], [0.607, 3.698, 18.29], [2.054, 9.716, 19.059], [1.788, 0.261, 12.004], [2.958, 0.096, 15.591], [2.527, 7.211, 18.414], [7.461, 8.421, 20.592], [3.955, 5.699, 20.793], [7.284, 6.422, 15.078], [3.96, 0.452, 20.786], [5.706, 4.587, 21.084], [2.208, 3.212, 22.554], [3.823, 0.432, 17.45], [9.357, 9.68, 19.016], [6.711, 1.292, 14.715], [0.455, 7.174, 22.176], [1.435, 9.753, 14.482], [3.982, 5.504, 18.075], [9.205, 0.766, 22.6], [7.569, 0.007, 16.946], [7.458, 5.698, 20.792], [2.204, 4.585, 21.083], [3.958, 3.174, 20.597], [0.096, 2.795, 14.658], [7.922, 4.124, 16.623], [5.152, 7.362, 15.426], [2.732, 8.124, 13.141], [1.494, 7.425, 15.542], [6.09, 1.966, 18.476], [7.906, 7.437, 17.603], [6.944, 4.364, 14.034]]}, "structure_after_r2SCAN": {"cell_angstrom": [10.5, 10.5, 28.0], "elements": "O O O O O Si Si O Si Si Si Si O O O O O O Si O O O Si O Si Si O Si Si O O O O O O Si O O O O Si O O O O Si Si Si O O O Si Si Si O O O O O O O Si O O O Si O O Si Si O O Hf Hf O Hf Hf O Hf O O O O O Hf O O O O Hf O O Hf Hf Hf Hf Hf O Hf O O Hf Hf O O O O O O O O Hf O O Hf O Hf O O O O O Hf O O Hf O O O O O Hf O O O O Hf O Hf O O O Hf O Ca O Ca O Ca O O Ca", "tags": "11100010101011010011110001001100010111001110101101010011110111000111000021212112221112111112212111112221211122222222222121111112212221112112122211111111", "positions_angstrom": [[7.315, 0.592, 10.059], [1.245, 8.248, 10.013], [10.169, 7.398, 14.893], [3.056, 2.138, 5.513], [9.836, 2.84, 7.806], [6.588, 8.017, 8.762], [10.372, 8.344, 10.868], [6.633, 6.939, 7.558], [2.767, 8.244, 9.511], [5.746, 5.693, 7.07], [9.326, 3.344, 12.002], [9.728, 3.36, 6.251], [9.489, 9.625, 10.515], [5.357, 7.535, 12.693], [7.892, 8.933, 8.608], [3.641, 5.697, 12.005], [4.562, 0.267, 6.68], [6.863, 2.815, 7.746], [6.76, 7.036, 11.808], [4.385, 0.678, 14.211], [10.61, 2.297, 12.3], [6.995, 5.538, 12.201], [1.737, 2.535, 6.346], [1.404, 1.349, 7.423], [3.181, 6.99, 6.926], [10.521, 5.522, 10.29], [0.522, 5.616, 8.755], [4.098, 9.515, 7.547], [7.791, 10.901, 15.092], [2.129, 4.458, 13.674], [2.936, 9.624, 8.698], [5.341, 8.984, 8.436], [10.031, 4.957, 6.376], [7.009, 9.482, 14.929], [1.696, 6.51, 6.525], [1.351, 1.796, 11.354], [3.768, 8.142, 10.747], [4.919, 3.295, 14.158], [3.284, 7.019, 8.56], [5.412, 4.876, 8.432], [1.686, 9.486, 12.844], [0.715, 1.672, 9.87], [9.643, 4.23, 10.666], [1.871, 3.975, 7.115], [8.007, 2.542, 11.582], [6.883, 3.196, 6.151], [2.406, 4.6, 12.089], [5.456, 1.781, 13.77], [3.531, 8.483, 6.424], [2.45, 3.049, 11.462], [0.426, 2.668, 5.391], [3.862, 7.314, 12.106], [5.512, 3.273, 8.546], [0.095, 1.511, 8.378], [9.708, 6.889, 10.644], [3.912, 6.054, 15.834], [1.289, 5.448, 11.287], [9.219, 4.034, 13.437], [6.562, 4.777, 6.021], [5.775, 1.457, 12.211], [7.89, 8.096, 12.306], [8.486, 10.191, 9.386], [9.449, 0.382, 8.28], [4.343, 6.039, 6.346], [8.344, 2.953, 5.543], [6.717, 1.828, 10.954], [5.734, 2.747, 10.043], [6.472, 7.353, 10.223], [0.892, 5.282, 7.216], [4.426, 1.811, 6.304], [4.299, 2.592, 7.727], [5.72, 2.302, 5.456], [8.023, 2.584, 21.983], [0.986, 1.255, 18.224], [2.77, 1.441, 22.403], [1.294, 8.704, 18.328], [4.523, 2.591, 21.983], [6.318, 5.225, 18.694], [4.44, 9.326, 18.055], [2.768, 6.695, 22.411], [1.02, 3.844, 20.404], [9.77, 9.134, 22.352], [1.418, 4.713, 16.237], [0.53, 7.215, 17.331], [4.586, 2.442, 18.386], [6.275, 1.441, 22.406], [4.444, 3.929, 17.098], [2.328, 2.287, 15.546], [9.102, 10.546, 14.195], [8.062, 9.853, 18.17], [6.201, 10.205, 18.783], [1.018, 6.37, 20.596], [4.518, 7.845, 21.98], [8.704, 8.505, 14.023], [9.771, 10.502, 20.874], [3.36, 4.033, 15.321], [9.164, 6.615, 16.468], [2.393, 2.638, 18.447], [7.879, 3.98, 18.231], [10.265, 2.739, 17.747], [9.768, 6.693, 22.413], [1.02, 2.587, 21.984], [6.272, 10.506, 20.878], [5.503, 7.7, 17.541], [6.27, 6.697, 22.41], [0.294, 8.684, 12.426], [1.274, 10.297, 16.903], [2.772, 5.276, 18.803], [8.023, 1.119, 20.585], [6.27, 3.883, 22.358], [9.771, 3.879, 22.366], [2.77, 10.508, 20.874], [2.767, 9.136, 22.346], [1.02, 9.096, 20.393], [8.021, 7.842, 21.983], [1.02, 1.123, 20.588], [9.77, 5.252, 20.891], [8.03, 3.842, 20.404], [6.267, 9.137, 22.352], [3.698, 9.033, 16.115], [4.521, 9.097, 20.394], [9.712, 5.155, 18.725], [1.061, 4.367, 18.149], [2.66, 10.346, 18.889], [1.891, 0.302, 11.844], [2.986, 0.345, 15.562], [3.03, 7.796, 18.359], [8.025, 9.091, 20.396], [4.519, 6.369, 20.597], [7.682, 6.94, 15.015], [4.524, 1.123, 20.59], [6.27, 5.257, 20.888], [2.772, 3.882, 22.358], [4.31, 0.859, 17.21], [9.964, 10.362, 18.809], [6.884, 1.678, 14.58], [1.019, 7.844, 21.98], [1.627, 9.981, 14.334], [4.452, 6.01, 17.845], [9.769, 1.436, 22.404], [8.165, 0.61, 16.661], [8.022, 6.369, 20.596], [2.768, 5.255, 20.887], [4.522, 3.844, 20.401], [0.302, 3.183, 14.795], [8.312, 4.71, 16.426], [5.508, 7.88, 15.18], [2.756, 8.158, 13.017], [1.906, 7.267, 15.394], [6.559, 2.51, 18.365], [8.416, 8.152, 17.426], [7.235, 4.705, 14.202]]}, "run_times": ["melt and quench of 2 cells with the learned potential PET-MAD, 64 runs (152 atoms): 1,801 to 5,402 s each on 4 vCPUs (AMD EPYC, Intel Xeon).", "r²SCAN relaxation, 128 runs (152 atoms): 85 to 883 s each on 16 vCPUs (AMD EPYC, Intel Xeon).", "HSE06 single point, 4 runs (152 atoms): 352 to 643 s each on 16 vCPUs (AMD EPYC, Intel Xeon)."]}